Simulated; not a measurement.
{"formula": "Ca2MgPt2", "space_group": "Immm", "property": "surface energy and work function", "of": {"face": "(0 0 1)", "termination": "Ca, with MgPt2 at 1.75 Å beneath it as cut"}, "method": {"name": "r²SCAN on a slab", "program": "dft", "known_error": "In our r²SCAN tests, work functions were 0.2 eV too low on average and up to 0.7 (37 faces of 16 crystals), and five elements' mean surface energies within 21% of measurement; compounds' are untested."}, "notes": ["The surface stress is rough: in our test on one face of a metal, it went from 0.8 to 1.9 N/m with the mesh and the thickness.", "The cut breaks 15.9 Ca–Ca (3.73 Å), 15.9 Ca–Mg (3.40 Å) and 15.9 Ca–Pt (3.06 Å) bonds per nm², for the two new faces together.", "The slab is bare and stoichiometric. A learned potential (PET-OMat) chose its cut and starting positions, from which r²SCAN relaxed it. A reconstruction may have been missed, and no other thickness was tried.", "The values leave out spin–orbit coupling."], "values": {"surface_energy_J_per_m2": 0.85, "work_function_eV": 2.42, "tensile_surface_stress_averaged_over_directions_N_per_m": 1.4, "outer_atoms_move_out_from_slab_middle_A": {"Ca": -0.16}}, "structure": {"cell": {"a": 4.3, "b": 5.833, "c": 8.762}, "sites": [["Ca", "4i", 0, 0, 0.3], ["Mg", "2b", 0, 0.5, 0.5], ["Pt", "4g", 0, 0.2677, 0]], "relaxed_in": "r²SCAN", "starting_structure": "a calculated one from the Materials Project", "slab": {"atoms": 20, "thickness_A": 17.5, "surface_cell": {"a": 4.3, "b": 5.83, "gamma": 90.0}}}, "ground_state": {"method": "r²SCAN", "program": "dft", "energy_above_hull_meV_per_atom": 0, "magnetic_order": "none"}, "run_times": {"this_property": ["The learned potential PET-OMat, first guess at the structure, which DFT may not use (5 atoms): 11 s on 4 vCPUs (Intel Xeon).", "The learned potential PET-OMat, screening and relaxations of candidate slabs, 3 runs (at most 112 atoms): from 25 s (1 face) to 96 s (12 faces) on 16 vCPUs, summing to 2.5 min.", "r²SCAN relaxation in a fixed cell, 5 runs (cell with vacuum): from 20 s (20 atoms, 63 k-points, 4 steps) to 59 s (40 atoms, 28 k-points, 4 steps) on 16 vCPUs (AMD EPYC), summing to 3.2 min.", "r²SCAN single point, 8 runs: from 24 s (10 atoms, 1,020 k-points) to 71 s (40 atoms, 60 k-points, cell with vacuum) on 16 vCPUs (AMD EPYC), summing to 5.2 min.", "r²SCAN single point, 2 runs (5 atoms): 30 s (1,700 k-points) and 57 s (1,950 k-points) on 4 vCPUs (AMD EPYC).", "Together these used 3.0 vCPU-hours.", "These runs were for 5 cuts of its faces together."]}}